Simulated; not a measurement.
{"formula": "Y6TeO12", "space_group": "R-3", "property": "quasiparticle band gap", "method": {"name": "G₀W₀ from r²SCAN, without phonons or spin–orbit coupling, but for the values that name the coupling", "program": "dft", "known_error": "In our tests on 25 oxides such as SnO₂, CaO and LaAlO₃, G₀W₀ from r²SCAN missed 12 measured band gaps by 0.4 eV on average, either way, and lay 0.3 above 13 edges of absorption."}, "notes": ["For the gap with spin–orbit coupling, each band edge is moved as the coupling moves it in r²SCAN.", "Excitons absorb light below this gap: by some tens of meV in a covalent semiconductor, by up to several tenths of an eV in an oxide, and by 1 to 4 eV where molecular ions or separate groups, such as NO₂⁻ or VO₄³⁻, hold them.", "The DFT code gives the quasiparticle levels, and our own scripts extrapolate them in plane waves and k-points and interpolate them onto a denser mesh of k-points.", "Coordinates of k are in the reciprocal axes of the conventional cell."], "structure": {"cell": {"a": 9.784, "c": 9.333}, "sites": [["Y", "18f", 0.0415, 0.2532, 0.6441], ["Te", "3a", 0, 0, 0], ["O", "18f", 0.0318, 0.2241, 0.4011], ["O", "18f", 0.0408, 0.185, 0.8888]], "relaxed_in": "r²SCAN", "starting_structure": "a calculated one from the Materials Project"}, "values": {"band_gap_eV": 5.49, "gap_type": "indirect", "valence_top_at": "near k = (0.46, −0.38, 0.26)", "conduction_bottom_at": "Γ", "least_direct_gap_eV": 5.64, "least_direct_gap_at": "Γ", "numerical_error_eV": 0.07, "quasiparticle_weight_at_valence_top": 0.78, "quasiparticle_weight_at_conduction_bottom": 0.82, "gap_between_the_same_states_in_r²SCAN_eV": 3.69, "gap_between_the_same_states_with_bare_exchange_eV": 13.2, "band_gap_with_spin_orbit_eV": 5.5, "least_direct_gap_with_spin_orbit_eV": 5.64}, "ground_state": {"method": "r²SCAN", "program": "dft", "energy_above_hull_meV_per_atom": 0, "band_gap_eV": 3.69, "band_gap_with_spin_orbit_eV": 3.69, "magnetic_order": "none"}, "notes_on_the_results": {"notes": ["On 32 k-points, with the screening and the empty bands cut off at 100 eV, G₀W₀'s gap is an unconverged 5.32 eV. Extrapolating the mesh, from 8 and 32 points, changes that by −0.01 eV. Extrapolating the basis, by runs with harder PAW files and cutoffs of up to 260 eV on a coarser mesh, and by a remainder that is fitted to higher cutoffs in small cells, changes it by +0.17 eV. An edge lies between the mesh's points, where the correction is interpolated. The numerical error is about ±0.07 eV, mostly from the basis.", "Spin–orbit coupling changes r²SCAN's gap by under 0.02 eV."]}, "run_times": {"this_property": ["G₀W₀@r²SCAN quasiparticle energies with their ground state, 4 runs (19 atoms): from 17 s (4 k-points, 663 bands, 100 eV screening cutoff) to 83 s (4 k-points, 1,318 bands, 165 eV screening cutoff) on 4 vCPUs (Intel Xeon), summing to 3.0 min.", "G₀W₀@r²SCAN quasiparticle energies with their ground state, 2 runs (19 atoms): 29 s (32 k-points, 663 bands, 100 eV screening cutoff) and 65 s (4 k-points, 2,532 bands, 260 eV screening cutoff) on 16 vCPUs.", "r²SCAN single point with band energies, 2 runs (19 atoms, 54 k-points): 7 s (bands at 4 k-points) and 8 s (bands at 1 k-point) on 4 vCPUs.", "r²SCAN+SOC single point with band energies (19 atoms, 54 k-points, with a search for the band edges over many further k-points): 3 s on one H100 GPU.", "Together these used 38 vCPU-minutes and 3 s of an H100."]}}